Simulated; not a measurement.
{"material": "amorphous Hf₀.₇Ge₀.₃O₁.₄₅N₀.₃₆ on 4H-SiC", "family": "amorphous insulators on GaN and silicon carbide", "design": {"channel": "4H-SiC", "host": "Hf", "guest": "Ge", "share": 0.3, "nitrogen": 0.2}, "what": "one periodic stack of amorphous Hf₀.₇Ge₀.₃O₁.₄₅N₀.₃₆ and 4H-SiC(0001), with two interfaces", "formula": "Hf26C120Ge11H24N16O62Si120", "method": "Quenched from the melt with the learned potential PET-MAD, and partly relaxed in r²SCAN with the channel's inner planes held. The barriers use this stack's line-up, HSE06 edges for the channel, and dielectric-dependent PBE0 edges for the vibrating glass. The channel is two mirrored halves, whose backs are capped with hydrogen and face each other across a gap.", "check_against_measurements": {"summary": "Barriers for holes were compared with 18 photoemission values from three groups, mostly of simple oxides on GaN. A change of insulator within one group's values was 0.63 eV off, against 1.03 eV for predicting no change, but among the metal oxides alone it was hardly better than predicting no change. Barriers for electrons failed the same check (1.6 eV off, no better than no change), and oxynitrides, the interface's own dipole and the other properties are unchecked.", "properties": {"barrier for holes": {"bar": "missed, with an error in a change of 0.63 eV, where 0.5 was allowed and predicting no change gives 1.03", "least_change_taken_as_resolved": "0.65 eV"}}, "failed": {"barrier for electrons": "an error in a change of 1.63 eV, against a bar of 0.50 and 1.60 for predicting no change"}}, "known_limit": "Against 12 measured cases on GaN and SiC, ten of this method's conduction edges were within about 0.8 eV, as often high as low. MgO's was about 3 eV too low, and that of an oxide of Al and Ti 1.5 eV too high. So a change in the barrier for electrons between insulators was no better than predicting none.", "caveats": ["By our own rule, a cell is partly crystallised if its cations' strongest Bragg peak is over half a perfect crystal's. Glassy ones have 0.15 to 0.4 of it, and some lie between.", "The hybrid's gaps of these glasses can miss those of real films by about 2 eV either way. Silica's is 9.9 eV against a measured 8.9 (Afanas'ev and Stesmans, 2000), and MgO's barriers on GaN are 2.3 eV for holes and 0.1 for electrons, against a measured 1.2 and 2.8 (Supardan and colleagues, 2019)."], "against_photoemission": "This very pair wasn't compared. In the check's HfO₂ on 4H-SiC, the insulator's conduction edge over the channel's valence edge is 0.23 eV above one group's measured value, and the barrier for holes is 0.57 eV above one group's measured value. Nitrogen moves the valence edge, and this design may miss by another amount.", "quench_ps": 13.8, "partly_crystallised": false, "strongest_bragg_peak_of_the_cations": 0.305, "barriers_ev": {"electrons": 0.61, "holes": 1.142}, "r2scan_gap_at_one_k_point_ev": 2.643, "largest_force_left_ev_angstrom": 0.089, "structure_from_learned_potential": {"lattice_angstrom": [[9.228, 5.328, 0.0], [-9.228, 5.328, 0.0], [0.0, 0.0, 45.416]], "sites_fractional": [["Si", 0.0012, 0.5059, 0.6042], ["Si", 0.1673, 0.835, 0.6021], ["Si", 0.9968, 0.0018, 0.6041], ["Si", 0.1631, 0.3349, 0.6062], ["Si", 0.3339, 0.669, 0.6029], ["Si", 0.3311, 0.1681, 0.6024], ["Si", 0.4979, 0.4996, 0.604], ["Si", 0.6656, 0.8347, 0.6037], ["Si", 0.4998, 0.0032, 0.6025], ["Si", 0.6637, 0.3335, 0.6025], ["Si", 0.8318, 0.6673, 0.6025], ["Si", 0.8304, 0.1662, 0.6054], ["C", 0.1668, 0.6678, 0.5891], ["C", 0.3338, 0.0026, 0.5889], ["C", 0.1643, 0.1692, 0.5904], ["C", 0.3313, 0.4996, 0.5904], ["C", 0.5003, 0.8359, 0.5898], ["C", 0.4978, 0.3345, 0.5891], ["C", 0.6647, 0.6676, 0.5901], ["C", 0.831, 0.0012, 0.5899], ["C", 0.6671, 0.168, 0.5895], ["C", 0.8332, 0.5012, 0.59], ["C", 0.9986, 0.835, 0.5894], ["C", 0.9971, 0.3354, 0.5914], ["Si", 0.1664, 0.6663, 0.5478], ["Si", 0.3335, 0.0006, 0.5476], ["Si", 0.1661, 0.1675, 0.5485], ["Si", 0.3325, 0.4992, 0.5485], ["Si", 0.5003, 0.8339, 0.548], ["Si", 0.4992, 0.3335, 0.5478], ["Si", 0.6662, 0.667, 0.5481], ["Si", 0.8329, 0.0004, 0.5483], ["Si", 0.6672, 0.1668, 0.548], ["Si", 0.8337, 0.5001, 0.548], ["Si", 0.9996, 0.8339, 0.5479], ["Si", 0.9994, 0.3336, 0.5489], ["C", 0.1667, 0.5, 0.5342], ["C", 0.3333, 0.8333, 0.5342], ["C", 0.1667, 1.0, 0.5342], ["C", 0.3333, 0.3333, 0.5342], ["C", 0.5, 0.6667, 0.5342], ["C", 0.5, 0.1667, 0.5342], ["C", 0.6667, 0.5, 0.5342], ["C", 0.8333, 0.8333, 0.5342], ["C", 0.6667, 1.0, 0.5342], ["C", 0.8333, 0.3333, 0.5342], ["C", 0.0, 0.6667, 0.5342], ["C", 0.0, 0.1667, 0.5342], ["Si", 0.1667, 0.5, 0.4925], ["Si", 0.3333, 0.8333, 0.4925], ["Si", 0.1667, 1.0, 0.4925], ["Si", 0.3333, 0.3333, 0.4925], ["Si", 0.5, 0.6667, 0.4925], ["Si", 0.5, 0.1667, 0.4925], ["Si", 0.6667, 0.5, 0.4925], ["Si", 0.8333, 0.8333, 0.4925], ["Si", 0.6667, 1.0, 0.4925], ["Si", 0.8333, 0.3333, 0.4925], ["Si", 0.0, 0.6667, 0.4925], ["Si", 0.0, 0.1667, 0.4925], ["C", 0.1667, 0.6667, 0.4786], ["C", 0.3333, 0.0, 0.4786], ["C", 0.1667, 0.1667, 0.4786], ["C", 0.3333, 0.5, 0.4786], ["C", 0.5, 0.8333, 0.4786], ["C", 0.5, 0.3333, 0.4786], ["C", 0.6667, 0.6667, 0.4786], ["C", 0.8333, 0.0, 0.4786], ["C", 0.6667, 0.1667, 0.4786], ["C", 0.8333, 0.5, 0.4786], ["C", 0.0, 0.8333, 0.4786], ["C", 0.0, 0.3333, 0.4786], ["Si", 0.1667, 0.6667, 0.4371], ["Si", 0.3333, 0.0, 0.4371], ["Si", 0.1667, 0.1667, 0.4371], ["Si", 0.3333, 0.5, 0.4371], ["Si", 0.5, 0.8333, 0.4371], ["Si", 0.5, 0.3333, 0.4371], ["Si", 0.6667, 0.6667, 0.4371], ["Si", 0.8333, 0.0, 0.4371], ["Si", 0.6667, 0.1667, 0.4371], ["Si", 0.8333, 0.5, 0.4371], ["Si", 0.0, 0.8333, 0.4371], ["Si", 0.0, 0.3333, 0.4371], ["C", 1.0, 0.5, 0.4233], ["C", 0.1667, 0.8333, 0.4233], ["C", 0.0, 0.0, 0.4233], ["C", 0.1667, 0.3333, 0.4233], ["C", 0.3333, 0.6667, 0.4233], ["C", 0.3333, 0.1667, 0.4233], ["C", 0.5, 0.5, 0.4233], ["C", 0.6667, 0.8333, 0.4233], ["C", 0.5, 1.0, 0.4233], ["C", 0.6667, 0.3333, 0.4233], ["C", 0.8333, 0.6667, 0.4233], ["C", 0.8333, 0.1667, 0.4233], ["Si", 1.0, 0.5, 0.3816], ["Si", 0.1667, 0.8333, 0.3816], ["Si", 0.0, 0.0, 0.3816], ["Si", 0.1667, 0.3333, 0.3816], ["Si", 0.3333, 0.6667, 0.3816], ["Si", 0.3333, 0.1667, 0.3816], ["Si", 0.5, 0.5, 0.3816], ["Si", 0.6667, 0.8333, 0.3816], ["Si", 0.5, 1.0, 0.3816], ["Si", 0.6667, 0.3333, 0.3816], ["Si", 0.8333, 0.6667, 0.3816], ["Si", 0.8333, 0.1667, 0.3816], ["C", 0.1667, 0.6667, 0.3678], ["C", 0.3333, 0.0, 0.3678], ["C", 0.1667, 0.1667, 0.3678], ["C", 0.3333, 0.5, 0.3678], ["C", 0.5, 0.8333, 0.3678], ["C", 0.5, 0.3333, 0.3678], ["C", 0.6667, 0.6667, 0.3678], ["C", 0.8333, 0.0, 0.3678], ["C", 0.6667, 0.1667, 0.3678], ["C", 0.8333, 0.5, 0.3678], ["C", 0.0, 0.8333, 0.3678], ["C", 0.0, 0.3333, 0.3678], ["H", 0.1667, 0.6667, 0.3442], ["H", 0.3333, 0.0, 0.3442], ["H", 0.1667, 0.1667, 0.3442], ["H", 0.3333, 0.5, 0.3442], ["H", 0.5, 0.8333, 0.3442], ["H", 0.5, 0.3333, 0.3442], ["H", 0.6667, 0.6667, 0.3442], ["H", 0.8333, 0.0, 0.3442], ["H", 0.6667, 0.1667, 0.3442], ["H", 0.8333, 0.5, 0.3442], ["H", 0.0, 0.8333, 0.3442], ["H", 0.0, 0.3333, 0.3442], ["Si", 0.0026, 0.5072, 0.0003], ["Si", 0.1693, 0.837, 0.0011], ["Si", 0.9983, 0.0025, 0.9993], ["Si", 0.1681, 0.3378, 0.9997], ["Si", 0.3364, 0.6722, 0.0004], ["Si", 0.3322, 0.17, 0.9993], ["Si", 0.5026, 0.5083, 0.9993], ["Si", 0.6682, 0.8404, 0.0006], ["Si", 0.5029, 0.0107, 0.9996], ["Si", 0.6732, 0.3428, 0.0019], ["Si", 0.8339, 0.672, 0.0027], ["Si", 0.8304, 0.1687, 0.9994], ["C", 0.1685, 0.6698, 0.0142], ["C", 0.3351, 0.0055, 0.0139], ["C", 0.1664, 0.1697, 0.0135], ["C", 0.3347, 0.504, 0.0137], ["C", 0.5014, 0.8414, 0.0134], ["C", 0.5011, 0.3382, 0.0125], ["C", 0.6675, 0.6727, 0.0145], ["C", 0.8345, 0.0054, 0.014], ["C", 0.6682, 0.1729, 0.0143], ["C", 0.8378, 0.507, 0.0152], ["C", 0.002, 0.8383, 0.014], ["C", 0.9993, 0.3373, 0.0124], ["Si", 0.1668, 0.6668, 0.0557], ["Si", 0.3338, 0.0011, 0.0555], ["Si", 0.1666, 0.167, 0.0551], ["Si", 0.3336, 0.5005, 0.0553], ["Si", 0.5002, 0.835, 0.0553], ["Si", 0.4996, 0.3339, 0.055], ["Si", 0.6664, 0.6677, 0.0558], ["Si", 0.8337, 0.0011, 0.0554], ["Si", 0.6667, 0.1671, 0.0557], ["Si", 0.8344, 0.5011, 0.0563], ["Si", 0.0005, 0.8347, 0.0557], ["Si", 0.9998, 0.3339, 0.055], ["C", 0.1667, 0.5, 0.0692], ["C", 0.3333, 0.8333, 0.0692], ["C", 0.1667, 1.0, 0.0692], ["C", 0.3333, 0.3333, 0.0692], ["C", 0.5, 0.6667, 0.0692], ["C", 0.5, 0.1667, 0.0692], ["C", 0.6667, 0.5, 0.0692], ["C", 0.8333, 0.8333, 0.0692], ["C", 0.6667, 1.0, 0.0692], ["C", 0.8333, 0.3333, 0.0692], ["C", 0.0, 0.6667, 0.0692], ["C", 0.0, 0.1667, 0.0692], ["Si", 0.1667, 0.5, 0.1109], ["Si", 0.3333, 0.8333, 0.1109], ["Si", 0.1667, 1.0, 0.1109], ["Si", 0.3333, 0.3333, 0.1109], ["Si", 0.5, 0.6667, 0.1109], ["Si", 0.5, 0.1667, 0.1109], ["Si", 0.6667, 0.5, 0.1109], ["Si", 0.8333, 0.8333, 0.1109], ["Si", 0.6667, 1.0, 0.1109], ["Si", 0.8333, 0.3333, 0.1109], ["Si", 0.0, 0.6667, 0.1109], ["Si", 0.0, 0.1667, 0.1109], ["C", 0.1667, 0.6667, 0.1248], ["C", 0.3333, 0.0, 0.1248], ["C", 0.1667, 0.1667, 0.1248], ["C", 0.3333, 0.5, 0.1248], ["C", 0.5, 0.8333, 0.1248], ["C", 0.5, 0.3333, 0.1248], ["C", 0.6667, 0.6667, 0.1248], ["C", 0.8333, 0.0, 0.1248], ["C", 0.6667, 0.1667, 0.1248], ["C", 0.8333, 0.5, 0.1248], ["C", 0.0, 0.8333, 0.1248], ["C", 0.0, 0.3333, 0.1248], ["Si", 0.1667, 0.6667, 0.1663], ["Si", 0.3333, 0.0, 0.1663], ["Si", 0.1667, 0.1667, 0.1663], ["Si", 0.3333, 0.5, 0.1663], ["Si", 0.5, 0.8333, 0.1663], ["Si", 0.5, 0.3333, 0.1663], ["Si", 0.6667, 0.6667, 0.1663], ["Si", 0.8333, 0.0, 0.1663], ["Si", 0.6667, 0.1667, 0.1663], ["Si", 0.8333, 0.5, 0.1663], ["Si", 0.0, 0.8333, 0.1663], ["Si", 0.0, 0.3333, 0.1663], ["C", 1.0, 0.5, 0.1801], ["C", 0.1667, 0.8333, 0.1801], ["C", 0.0, 0.0, 0.1801], ["C", 0.1667, 0.3333, 0.1801], ["C", 0.3333, 0.6667, 0.1801], ["C", 0.3333, 0.1667, 0.1801], ["C", 0.5, 0.5, 0.1801], ["C", 0.6667, 0.8333, 0.1801], ["C", 0.5, 1.0, 0.1801], ["C", 0.6667, 0.3333, 0.1801], ["C", 0.8333, 0.6667, 0.1801], ["C", 0.8333, 0.1667, 0.1801], ["Si", 1.0, 0.5, 0.2218], ["Si", 0.1667, 0.8333, 0.2218], ["Si", 0.0, 0.0, 0.2218], ["Si", 0.1667, 0.3333, 0.2218], ["Si", 0.3333, 0.6667, 0.2218], ["Si", 0.3333, 0.1667, 0.2218], ["Si", 0.5, 0.5, 0.2218], ["Si", 0.6667, 0.8333, 0.2218], ["Si", 0.5, 1.0, 0.2218], ["Si", 0.6667, 0.3333, 0.2218], ["Si", 0.8333, 0.6667, 0.2218], ["Si", 0.8333, 0.1667, 0.2218], ["C", 0.1667, 0.6667, 0.2356], ["C", 0.3333, 0.0, 0.2356], ["C", 0.1667, 0.1667, 0.2356], ["C", 0.3333, 0.5, 0.2356], ["C", 0.5, 0.8333, 0.2356], ["C", 0.5, 0.3333, 0.2356], ["C", 0.6667, 0.6667, 0.2356], ["C", 0.8333, 0.0, 0.2356], ["C", 0.6667, 0.1667, 0.2356], ["C", 0.8333, 0.5, 0.2356], ["C", 0.0, 0.8333, 0.2356], ["C", 0.0, 0.3333, 0.2356], ["H", 0.1667, 0.6667, 0.2592], ["H", 0.3333, 0.0, 0.2592], ["H", 0.1667, 0.1667, 0.2592], ["H", 0.3333, 0.5, 0.2592], ["H", 0.5, 0.8333, 0.2592], ["H", 0.5, 0.3333, 0.2592], ["H", 0.6667, 0.6667, 0.2592], ["H", 0.8333, 0.0, 0.2592], ["H", 0.6667, 0.1667, 0.2592], ["H", 0.8333, 0.5, 0.2592], ["H", 0.0, 0.8333, 0.2592], ["H", 0.0, 0.3333, 0.2592], ["O", 0.3306, 0.0146, 0.6889], ["O", 0.9839, 0.943, 0.8623], ["Hf", 0.1958, 0.4228, 0.8056], ["O", 0.7549, 0.4267, 0.9145], ["Hf", 0.8022, 0.0149, 0.9301], ["O", 0.6752, 0.677, 0.6954], ["N", 0.9238, 0.0383, 0.7543], ["Ge", 0.7843, 0.1138, 0.8349], ["O", 0.647, 0.3235, 0.6378], ["O", 0.5356, 0.3286, 0.6983], ["Hf", 0.5653, 0.6812, 0.9323], ["O", 0.8, 0.9862, 0.689], ["O", 0.6671, 0.8458, 0.9647], ["O", 0.3305, 0.1577, 0.6392], ["Hf", 0.4606, 0.8508, 0.8763], ["O", 0.7709, 0.1921, 0.7447], ["O", 0.1286, 0.5316, 0.8282], ["N", 0.968, 0.6075, 0.792], ["O", 0.258, 0.1027, 0.8594], ["Ge", 0.409, 0.7405, 0.7749], ["Ge", 0.9595, 0.7608, 0.7762], ["O", 0.41, 0.9934, 0.7461], ["N", 0.9603, 0.2393, 0.8508], ["N", 0.2891, 0.813, 0.9072], ["Hf", 0.4621, 0.1493, 0.85], ["O", 0.0593, 0.4687, 0.9035], ["Ge", 0.9701, 0.8542, 0.9351], ["O", 0.5857, 0.5614, 0.9001], ["O", 0.453, 0.8419, 0.6961], ["Hf", 0.5152, 0.4979, 0.6828], ["O", 0.1774, 0.8361, 0.9653], ["O", 0.3375, 0.6718, 0.6388], ["O", 0.3279, 0.8068, 0.7989], ["N", 0.0794, 0.8583, 0.7461], ["Hf", 0.293, 0.8491, 0.7165], ["O", 0.7615, 0.2057, 0.8039], ["Hf", 0.6578, 0.2122, 0.9317], ["O", 0.5937, 0.8705, 0.9105], ["O", 0.6649, 0.8343, 0.6406], ["Hf", 0.1413, 0.7312, 0.819], ["N", 0.1468, 0.3366, 0.6441], ["O", 0.7852, 0.3887, 0.8559], ["N", 0.9898, 0.0013, 0.9613], ["Hf", 0.0974, 0.1655, 0.8679], ["O", 0.3208, 0.1606, 0.9627], ["Ge", 0.8592, 0.5398, 0.944], ["O", 0.1699, 0.8374, 0.6375], ["O", 0.3244, 0.9127, 0.8531], ["Hf", 0.6172, 0.9621, 0.6709], ["O", 0.8062, 0.1562, 0.9634], ["Hf", 0.3214, 0.9769, 0.935], ["Hf", 0.5021, 0.1825, 0.6654], ["Hf", 0.9926, 0.1733, 0.6708], ["O", 0.9684, 0.6928, 0.9201], ["O", 0.8024, 0.8212, 0.9197], ["O", 0.6457, 0.1516, 0.6899], ["Hf", 0.1543, 0.9807, 0.665], ["O", 0.0472, 0.6772, 0.8604], ["O", 0.4802, 0.1285, 0.907], ["Ge", 0.9448, 0.6209, 0.6654], ["O", 0.362, 0.5822, 0.9129], ["O", 0.514, 0.53, 0.9639], ["Hf", 0.4006, 0.4815, 0.8749], ["O", 0.4997, 0.4955, 0.6399], ["O", 0.474, 0.1386, 0.8083], ["O", 0.3474, 0.5087, 0.6948], ["N", 0.996, 0.7895, 0.6837], ["N", 0.803, 0.9671, 0.8191], ["Hf", 0.2074, 0.6209, 0.9287], ["Hf", 0.144, 0.8885, 0.8755], ["O", 0.6569, 0.3239, 0.7605], ["O", 0.0535, 0.8668, 0.8143], ["O", 0.252, 0.3506, 0.8413], ["O", 0.258, 0.3022, 0.8984], ["O", 0.8271, 0.6607, 0.6391], ["O", 0.995, 0.1278, 0.9088], ["O", 0.9212, 0.4862, 0.7377], ["Ge", 0.8728, 0.8431, 0.8285], ["O", 0.0034, 0.5236, 0.9627], ["Ge", 0.0331, 0.9844, 0.7316], ["O", 0.0156, 0.5312, 0.6415], ["Ge", 0.7632, 0.9112, 0.7795], ["N", 0.0913, 0.081, 0.6984], ["O", 0.5071, 0.0396, 0.963], ["Hf", 0.8279, 0.8257, 0.6698], ["N", 0.146, 0.9832, 0.9161], ["Hf", 0.1693, 0.1874, 0.9362], ["O", 0.3385, 0.675, 0.9647], ["O", 0.6099, 0.0476, 0.8541], ["Ge", 0.947, 0.2109, 0.7417], ["Hf", 0.566, 0.0972, 0.7742], ["O", 0.5064, 0.0131, 0.6393], ["O", 0.5181, 0.371, 0.8595], ["Hf", 0.2148, 0.5262, 0.6674], ["Hf", 0.7176, 0.5161, 0.8735], ["O", 0.2651, 0.6705, 0.7458], ["O", 0.1408, 0.6222, 0.6979], ["N", 0.0245, 0.3233, 0.7079], ["N", 0.0509, 0.3686, 0.7684], ["O", 0.4269, 0.67, 0.8583], ["O", 0.3753, 0.5711, 0.7889], ["N", 0.7992, 0.7641, 0.7878], ["O", 0.8339, 0.6665, 0.9661], ["N", 0.9932, 0.0035, 0.6419], ["Hf", 0.9851, 0.4396, 0.8637], ["Hf", 0.8595, 0.3974, 0.7791], ["O", 0.7731, 0.6819, 0.8488], ["O", 0.7645, 0.1554, 0.908], ["O", 0.1674, 0.3324, 0.9638], ["O", 0.7057, 0.3661, 0.966], ["Hf", 0.7281, 0.3327, 0.7163], ["Ge", 0.096, 0.5003, 0.7306], ["O", 0.8234, 0.1513, 0.6418], ["O", 0.8166, 0.4754, 0.685], ["N", 0.5887, 0.8971, 0.7713]]}, "structure_after_r2scan": {"lattice_angstrom": [[9.228, 5.328, 0.0], [-9.228, 5.328, 0.0], [0.0, 0.0, 45.416]], "sites_fractional": [["Si", 0.0005, 0.5015, 0.6038], ["Si", 0.1668, 0.8304, 0.6016], ["Si", 0.9969, 0.9973, 0.6039], ["Si", 0.1622, 0.3312, 0.606], ["Si", 0.3333, 0.6651, 0.6026], ["Si", 0.3307, 0.1639, 0.6026], ["Si", 0.4975, 0.4963, 0.6039], ["Si", 0.666, 0.8305, 0.6037], ["Si", 0.4994, 0.9987, 0.6023], ["Si", 0.6621, 0.329, 0.6028], ["Si", 0.8309, 0.6627, 0.6028], ["Si", 0.8305, 0.1628, 0.6047], ["C", 0.1665, 0.664, 0.5888], ["C", 0.3335, 0.9992, 0.5888], ["C", 0.1646, 0.1658, 0.5905], ["C", 0.331, 0.4965, 0.5903], ["C", 0.5002, 0.8322, 0.5898], ["C", 0.497, 0.3311, 0.5892], ["C", 0.6647, 0.6639, 0.5901], ["C", 0.8311, 0.9977, 0.5897], ["C", 0.6664, 0.1648, 0.5895], ["C", 0.8318, 0.497, 0.5901], ["C", 0.9976, 0.8304, 0.5894], ["C", 0.997, 0.3322, 0.5909], ["Si", 0.1664, 0.6657, 0.5477], ["Si", 0.3336, 0.0002, 0.5476], ["Si", 0.1663, 0.167, 0.5485], ["Si", 0.3324, 0.4985, 0.5485], ["Si", 0.5004, 0.8333, 0.548], ["Si", 0.499, 0.3329, 0.5479], ["Si", 0.6663, 0.6664, 0.5482], ["Si", 0.8329, 0.9996, 0.5483], ["Si", 0.6671, 0.1663, 0.548], ["Si", 0.8333, 0.4993, 0.5481], ["Si", 0.9992, 0.8329, 0.548], ["Si", 0.9994, 0.3331, 0.5488], ["C", 0.1667, 0.5, 0.5342], ["C", 0.3333, 0.8333, 0.5342], ["C", 0.1667, 1.0, 0.5342], ["C", 0.3333, 0.3333, 0.5342], ["C", 0.5, 0.6667, 0.5342], ["C", 0.5, 0.1667, 0.5342], ["C", 0.6667, 0.5, 0.5342], ["C", 0.8333, 0.8333, 0.5342], ["C", 0.6667, 1.0, 0.5342], ["C", 0.8333, 0.3333, 0.5342], ["C", 0.0, 0.6667, 0.5342], ["C", 0.0, 0.1667, 0.5342], ["Si", 0.1667, 0.5, 0.4925], ["Si", 0.3333, 0.8333, 0.4925], ["Si", 0.1667, 1.0, 0.4925], ["Si", 0.3333, 0.3333, 0.4925], ["Si", 0.5, 0.6667, 0.4925], ["Si", 0.5, 0.1667, 0.4925], ["Si", 0.6667, 0.5, 0.4925], ["Si", 0.8333, 0.8333, 0.4925], ["Si", 0.6667, 1.0, 0.4925], ["Si", 0.8333, 0.3333, 0.4925], ["Si", 0.0, 0.6667, 0.4925], ["Si", 0.0, 0.1667, 0.4925], ["C", 0.1667, 0.6667, 0.4786], ["C", 0.3333, 0.0, 0.4786], ["C", 0.1667, 0.1667, 0.4786], ["C", 0.3333, 0.5, 0.4786], ["C", 0.5, 0.8333, 0.4786], ["C", 0.5, 0.3333, 0.4786], ["C", 0.6667, 0.6667, 0.4786], ["C", 0.8333, 0.0, 0.4786], ["C", 0.6667, 0.1667, 0.4786], ["C", 0.8333, 0.5, 0.4786], ["C", 0.0, 0.8333, 0.4786], ["C", 0.0, 0.3333, 0.4786], ["Si", 0.1667, 0.6667, 0.4371], ["Si", 0.3333, 0.0, 0.4371], ["Si", 0.1667, 0.1667, 0.4371], ["Si", 0.3333, 0.5, 0.4371], ["Si", 0.5, 0.8333, 0.4371], ["Si", 0.5, 0.3333, 0.4371], ["Si", 0.6667, 0.6667, 0.4371], ["Si", 0.8333, 0.0, 0.4371], ["Si", 0.6667, 0.1667, 0.4371], ["Si", 0.8333, 0.5, 0.4371], ["Si", 0.0, 0.8333, 0.4371], ["Si", 0.0, 0.3333, 0.4371], ["C", 1.0, 0.5, 0.4233], ["C", 0.1667, 0.8333, 0.4233], ["C", 0.0, 0.0, 0.4233], ["C", 0.1667, 0.3333, 0.4233], ["C", 0.3333, 0.6667, 0.4233], ["C", 0.3333, 0.1667, 0.4233], ["C", 0.5, 0.5, 0.4233], ["C", 0.6667, 0.8333, 0.4233], ["C", 0.5, 1.0, 0.4233], ["C", 0.6667, 0.3333, 0.4233], ["C", 0.8333, 0.6667, 0.4233], ["C", 0.8333, 0.1667, 0.4233], ["Si", 1.0, 0.5, 0.3816], ["Si", 0.1667, 0.8333, 0.3816], ["Si", 0.0, 0.0, 0.3816], ["Si", 0.1667, 0.3333, 0.3816], ["Si", 0.3333, 0.6667, 0.3816], ["Si", 0.3333, 0.1667, 0.3816], ["Si", 0.5, 0.5, 0.3816], ["Si", 0.6667, 0.8333, 0.3816], ["Si", 0.5, 1.0, 0.3816], ["Si", 0.6667, 0.3333, 0.3816], ["Si", 0.8333, 0.6667, 0.3816], ["Si", 0.8333, 0.1667, 0.3816], ["C", 0.1667, 0.6667, 0.3678], ["C", 0.3333, 0.0, 0.3678], ["C", 0.1667, 0.1667, 0.3678], ["C", 0.3333, 0.5, 0.3678], ["C", 0.5, 0.8333, 0.3678], ["C", 0.5, 0.3333, 0.3678], ["C", 0.6667, 0.6667, 0.3678], ["C", 0.8333, 0.0, 0.3678], ["C", 0.6667, 0.1667, 0.3678], ["C", 0.8333, 0.5, 0.3678], ["C", 0.0, 0.8333, 0.3678], ["C", 0.0, 0.3333, 0.3678], ["H", 0.1667, 0.6667, 0.3442], ["H", 0.3333, 0.0, 0.3442], ["H", 0.1667, 0.1667, 0.3442], ["H", 0.3333, 0.5, 0.3442], ["H", 0.5, 0.8333, 0.3442], ["H", 0.5, 0.3333, 0.3442], ["H", 0.6667, 0.6667, 0.3442], ["H", 0.8333, 0.0, 0.3442], ["H", 0.6667, 0.1667, 0.3442], ["H", 0.8333, 0.5, 0.3442], ["H", 0.0, 0.8333, 0.3442], ["H", 0.0, 0.3333, 0.3442], ["Si", 0.0031, 0.5031, 0.0002], ["Si", 0.1674, 0.8336, 0.0012], ["Si", 0.9981, 0.9987, 0.9992], ["Si", 0.1684, 0.3344, 0.9992], ["Si", 0.3348, 0.6683, 0.0006], ["Si", 0.3331, 0.1659, 0.9992], ["Si", 0.5024, 0.5042, 0.9991], ["Si", 0.6678, 0.8352, 0.0], ["Si", 0.5024, 0.0057, 0.9998], ["Si", 0.6727, 0.3391, 0.0011], ["Si", 0.8337, 0.6674, 0.0023], ["Si", 0.8298, 0.1643, 0.9991], ["C", 0.1676, 0.6671, 0.0143], ["C", 0.3347, 0.0016, 0.0139], ["C", 0.1669, 0.1669, 0.0132], ["C", 0.3344, 0.5007, 0.0136], ["C", 0.5016, 0.8373, 0.0132], ["C", 0.5014, 0.3348, 0.0123], ["C", 0.6677, 0.6687, 0.0142], ["C", 0.8338, 0.0015, 0.0137], ["C", 0.668, 0.1698, 0.0139], ["C", 0.8374, 0.503, 0.0148], ["C", 0.0005, 0.8344, 0.0142], ["C", 0.9995, 0.3334, 0.0122], ["Si", 0.1665, 0.6663, 0.0557], ["Si", 0.3337, 0.0004, 0.0554], ["Si", 0.1666, 0.1665, 0.055], ["Si", 0.3335, 0.4997, 0.0551], ["Si", 0.5003, 0.8343, 0.0552], ["Si", 0.4997, 0.3333, 0.0549], ["Si", 0.6666, 0.6671, 0.0556], ["Si", 0.8335, 0.0004, 0.0552], ["Si", 0.6667, 0.1668, 0.0555], ["Si", 0.8344, 0.5005, 0.056], ["Si", 1.0, 0.8339, 0.0556], ["Si", 0.9998, 0.3331, 0.0548], ["C", 0.1667, 0.5, 0.0692], ["C", 0.3333, 0.8333, 0.0692], ["C", 0.1667, 1.0, 0.0692], ["C", 0.3333, 0.3333, 0.0692], ["C", 0.5, 0.6667, 0.0692], ["C", 0.5, 0.1667, 0.0692], ["C", 0.6667, 0.5, 0.0692], ["C", 0.8333, 0.8333, 0.0692], ["C", 0.6667, 1.0, 0.0692], ["C", 0.8333, 0.3333, 0.0692], ["C", 0.0, 0.6667, 0.0692], ["C", 0.0, 0.1667, 0.0692], ["Si", 0.1667, 0.5, 0.1109], ["Si", 0.3333, 0.8333, 0.1109], ["Si", 0.1667, 1.0, 0.1109], ["Si", 0.3333, 0.3333, 0.1109], ["Si", 0.5, 0.6667, 0.1109], ["Si", 0.5, 0.1667, 0.1109], ["Si", 0.6667, 0.5, 0.1109], ["Si", 0.8333, 0.8333, 0.1109], ["Si", 0.6667, 1.0, 0.1109], ["Si", 0.8333, 0.3333, 0.1109], ["Si", 0.0, 0.6667, 0.1109], ["Si", 0.0, 0.1667, 0.1109], ["C", 0.1667, 0.6667, 0.1248], ["C", 0.3333, 0.0, 0.1248], ["C", 0.1667, 0.1667, 0.1248], ["C", 0.3333, 0.5, 0.1248], ["C", 0.5, 0.8333, 0.1248], ["C", 0.5, 0.3333, 0.1248], ["C", 0.6667, 0.6667, 0.1248], ["C", 0.8333, 0.0, 0.1248], ["C", 0.6667, 0.1667, 0.1248], ["C", 0.8333, 0.5, 0.1248], ["C", 0.0, 0.8333, 0.1248], ["C", 0.0, 0.3333, 0.1248], ["Si", 0.1667, 0.6667, 0.1663], ["Si", 0.3333, 0.0, 0.1663], ["Si", 0.1667, 0.1667, 0.1663], ["Si", 0.3333, 0.5, 0.1663], ["Si", 0.5, 0.8333, 0.1663], ["Si", 0.5, 0.3333, 0.1663], ["Si", 0.6667, 0.6667, 0.1663], ["Si", 0.8333, 0.0, 0.1663], ["Si", 0.6667, 0.1667, 0.1663], ["Si", 0.8333, 0.5, 0.1663], ["Si", 0.0, 0.8333, 0.1663], ["Si", 0.0, 0.3333, 0.1663], ["C", 1.0, 0.5, 0.1801], ["C", 0.1667, 0.8333, 0.1801], ["C", 0.0, 0.0, 0.1801], ["C", 0.1667, 0.3333, 0.1801], ["C", 0.3333, 0.6667, 0.1801], ["C", 0.3333, 0.1667, 0.1801], ["C", 0.5, 0.5, 0.1801], ["C", 0.6667, 0.8333, 0.1801], ["C", 0.5, 1.0, 0.1801], ["C", 0.6667, 0.3333, 0.1801], ["C", 0.8333, 0.6667, 0.1801], ["C", 0.8333, 0.1667, 0.1801], ["Si", 1.0, 0.5, 0.2218], ["Si", 0.1667, 0.8333, 0.2218], ["Si", 0.0, 0.0, 0.2218], ["Si", 0.1667, 0.3333, 0.2218], ["Si", 0.3333, 0.6667, 0.2218], ["Si", 0.3333, 0.1667, 0.2218], ["Si", 0.5, 0.5, 0.2218], ["Si", 0.6667, 0.8333, 0.2218], ["Si", 0.5, 1.0, 0.2218], ["Si", 0.6667, 0.3333, 0.2218], ["Si", 0.8333, 0.6667, 0.2218], ["Si", 0.8333, 0.1667, 0.2218], ["C", 0.1667, 0.6667, 0.2356], ["C", 0.3333, 0.0, 0.2356], ["C", 0.1667, 0.1667, 0.2356], ["C", 0.3333, 0.5, 0.2356], ["C", 0.5, 0.8333, 0.2356], ["C", 0.5, 0.3333, 0.2356], ["C", 0.6667, 0.6667, 0.2356], ["C", 0.8333, 0.0, 0.2356], ["C", 0.6667, 0.1667, 0.2356], ["C", 0.8333, 0.5, 0.2356], ["C", 0.0, 0.8333, 0.2356], ["C", 0.0, 0.3333, 0.2356], ["H", 0.1667, 0.6667, 0.2592], ["H", 0.3333, 0.0, 0.2592], ["H", 0.1667, 0.1667, 0.2592], ["H", 0.3333, 0.5, 0.2592], ["H", 0.5, 0.8333, 0.2592], ["H", 0.5, 0.3333, 0.2592], ["H", 0.6667, 0.6667, 0.2592], ["H", 0.8333, 0.0, 0.2592], ["H", 0.6667, 0.1667, 0.2592], ["H", 0.8333, 0.5, 0.2592], ["H", 0.0, 0.8333, 0.2592], ["H", 0.0, 0.3333, 0.2592], ["O", 0.3274, 0.0005, 0.6898], ["O", 0.9826, 0.9128, 0.862], ["Hf", 0.1866, 0.3846, 0.8066], ["O", 0.7718, 0.4112, 0.9134], ["Hf", 0.8063, 0.0016, 0.9301], ["O", 0.677, 0.6676, 0.6949], ["N", 0.9147, 0.0051, 0.7541], ["Ge", 0.7833, 0.0794, 0.8349], ["O", 0.6419, 0.3149, 0.6382], ["O", 0.5358, 0.3152, 0.6986], ["Hf", 0.5834, 0.6675, 0.9309], ["O", 0.7921, 0.9772, 0.6879], ["O", 0.6689, 0.8348, 0.964], ["O", 0.3296, 0.1492, 0.6395], ["Hf", 0.4594, 0.8183, 0.8764], ["O", 0.7641, 0.1611, 0.7442], ["O", 0.1217, 0.4953, 0.8295], ["N", 0.973, 0.5783, 0.7918], ["O", 0.2588, 0.0685, 0.8599], ["Ge", 0.402, 0.7056, 0.7746], ["Ge", 0.9671, 0.734, 0.7769], ["O", 0.4059, 0.9616, 0.7465], ["N", 0.9638, 0.2058, 0.8494], ["N", 0.2881, 0.7905, 0.9077], ["Hf", 0.463, 0.1177, 0.8507], ["O", 0.0687, 0.4396, 0.9031], ["Ge", 0.9795, 0.8448, 0.9363], ["O", 0.5959, 0.5378, 0.8995], ["O", 0.4361, 0.8148, 0.6945], ["Hf", 0.5203, 0.4866, 0.6824], ["O", 0.1683, 0.8342, 0.9654], ["O", 0.3374, 0.6657, 0.6386], ["O", 0.3216, 0.7709, 0.7989], ["N", 0.0807, 0.8322, 0.7457], ["Hf", 0.2793, 0.8257, 0.7166], ["O", 0.76, 0.1684, 0.8033], ["Hf", 0.6621, 0.1979, 0.9319], ["O", 0.6015, 0.8517, 0.9094], ["O", 0.6658, 0.8263, 0.6404], ["Hf", 0.1408, 0.6971, 0.8209], ["N", 0.1444, 0.3299, 0.644], ["O", 0.7797, 0.3495, 0.8548], ["N", 0.9909, 0.9931, 0.9611], ["Hf", 0.1028, 0.1346, 0.8688], ["O", 0.3234, 0.1537, 0.9626], ["Ge", 0.8626, 0.5294, 0.9437], ["O", 0.1711, 0.8305, 0.6368], ["O", 0.3168, 0.8726, 0.8531], ["Hf", 0.6045, 0.9393, 0.6707], ["O", 0.8054, 0.1472, 0.963], ["Hf", 0.3235, 0.9593, 0.9348], ["Hf", 0.5011, 0.1696, 0.6656], ["Hf", 0.9859, 0.1619, 0.6694], ["O", 0.9727, 0.6822, 0.9198], ["O", 0.8116, 0.8102, 0.9196], ["O", 0.6406, 0.1327, 0.6897], ["Hf", 0.157, 0.9685, 0.6647], ["O", 0.0344, 0.6386, 0.8618], ["O", 0.4835, 0.1091, 0.9068], ["Ge", 0.9381, 0.6023, 0.6655], ["O", 0.3762, 0.57, 0.9126], ["O", 0.5154, 0.5214, 0.9636], ["Hf", 0.4075, 0.454, 0.8745], ["O", 0.4978, 0.4899, 0.6398], ["O", 0.4746, 0.1063, 0.8091], ["O", 0.3502, 0.4917, 0.6942], ["N", 0.9997, 0.7726, 0.6834], ["N", 0.7957, 0.9298, 0.8189], ["Hf", 0.2143, 0.5945, 0.9283], ["Hf", 0.1396, 0.8529, 0.877], ["O", 0.6541, 0.2936, 0.7613], ["O", 0.0553, 0.8344, 0.8146], ["O", 0.2539, 0.3194, 0.8419], ["O", 0.2658, 0.2815, 0.8988], ["O", 0.8251, 0.6525, 0.6396], ["O", 0.9989, 0.1121, 0.9086], ["O", 0.9174, 0.4566, 0.7386], ["Ge", 0.873, 0.8127, 0.8283], ["O", 0.0045, 0.5136, 0.9625], ["Ge", 0.0239, 0.9514, 0.7317], ["O", 0.0137, 0.5221, 0.641], ["Ge", 0.758, 0.8754, 0.7793], ["N", 0.0625, 0.0399, 0.6975], ["O", 0.5066, 0.0294, 0.9631], ["Hf", 0.8349, 0.8221, 0.6712], ["N", 0.1499, 0.9707, 0.9154], ["Hf", 0.1731, 0.178, 0.9369], ["O", 0.331, 0.6688, 0.9651], ["O", 0.6065, 0.0132, 0.854], ["Ge", 0.9408, 0.1803, 0.7419], ["Hf", 0.5635, 0.0644, 0.7741], ["O", 0.5053, 0.0039, 0.639], ["O", 0.5205, 0.342, 0.8592], ["Hf", 0.2215, 0.5196, 0.6675], ["Hf", 0.7225, 0.4866, 0.8723], ["O", 0.2619, 0.6441, 0.7453], ["O", 0.1337, 0.5963, 0.6985], ["N", 0.0223, 0.2976, 0.7088], ["N", 0.0451, 0.3364, 0.7689], ["O", 0.4282, 0.6403, 0.8576], ["O", 0.361, 0.5333, 0.7886], ["N", 0.8043, 0.7351, 0.7875], ["O", 0.8367, 0.6595, 0.9653], ["N", 0.9943, 0.9952, 0.6417], ["Hf", 0.9787, 0.4003, 0.8647], ["Hf", 0.8561, 0.367, 0.78], ["O", 0.7693, 0.6482, 0.8472], ["O", 0.7655, 0.139, 0.9073], ["O", 0.169, 0.3285, 0.963], ["O", 0.7057, 0.3602, 0.965], ["Hf", 0.7241, 0.3101, 0.7169], ["Ge", 0.0935, 0.4729, 0.7311], ["O", 0.8252, 0.1476, 0.6409], ["O", 0.8144, 0.455, 0.6855], ["N", 0.5833, 0.8604, 0.7707]]}, "definitions": "The barrier for holes is the channel's valence edge less the insulator's, and that for electrons is the insulator's conduction edge less the channel's. By our own rule, the glass's valence edge passes over one filled level for every 20 anions, which in oxides usually puts it 0.2 to 0.7 eV under the highest, and with nitrogen can put it further. Its conduction edge passes over up to as many empty levels that are spread over fewer than ten atoms.", "run_times": ["r²SCAN and HSE06 on the channel's crystal (8 atoms): 8 s on 16 vCPUs (Intel Xeon).", "melt, quench and vibrations of the glass with PET-MAD, 6 runs (104 atoms): 979 to 2,378 s each on 4 vCPUs (AMD EPYC, Intel Xeon).", "r²SCAN relaxation of the glass in the DFT code, 6 runs (104 atoms): 455 to 1,725 s each on 16 vCPUs (Intel Xeon).", "levels of the glass in the DFT code, once with HSE06 and twice with dielectric-dependent PBE0, 6 runs (104 atoms): 422 to 875 s each on 16 vCPUs (AMD EPYC, Intel Xeon).", "melt and quench of the insulator on the channel with PET-MAD, 10 runs (283 atoms): 790 to 2,731 s each on 16 vCPUs (AMD EPYC, Intel Xeon).", "r²SCAN relaxation of the stack in the DFT code, 10 runs (379 atoms): 293 to 1,492 s each on 16 vCPUs (Intel Xeon)."]}